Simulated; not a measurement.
{"formula": "RbBeInF6", "space_group": "P2_1/m", "property": "spin–orbit splittings at the band edges", "method": {"name": "r²SCAN with spin–orbit coupling", "program": "dft", "known_error": "In our tests on 11 semiconductors with no atom heavier than tellurium, r²SCAN's split-off energies were typically 5% under the measured ones (in Carrier and Wei, arXiv:cond-mat/0403409), while its gaps are usually too narrow, and its spin splittings have had only one test against measurement (Sakano et al., arXiv:1205.3005)."}, "notes": ["The bands, and so the gap, were made self-consistent with spin–orbit coupling, with no atom moved.", "The crystal has an inversion, which with time reversal keeps every level twofold, so no band's spins are split.", "Coordinates of k are in the reciprocal axes of the conventional cell.", "The remaining notes are on the crystal's structure and ground state.", "The gap of a halide in r²SCAN is typically 25 to 35% too narrow, by our tests."], "values": {"r²SCAN_gap_without_the_coupling_eV": 5.91, "r²SCAN_gap_with_the_coupling_eV": 5.91, "valence_top_at": "zone-boundary point k = (0, 0, 0.5)", "conduction_bottom_at": "Γ", "valence_spin_splitting_meV": 0, "valence_spin_splitting_coefficient_α_eV_Å": 0, "conduction_spin_splitting_meV": 0, "conduction_spin_splitting_coefficient_α_eV_Å": 0}, "structure": {"cell": {"a": 6.433, "b": 5.632, "c": 6.956, "beta": 114.25}, "sites": [["Rb", "2e", 0.0793, 0.25, 0.2137], ["Be", "2e", 0.7652, 0.25, 0.5345], ["In", "2e", 0.3955, 0.25, 0.8251], ["F", "2e", 0.5664, 0.25, 0.6016], ["F", "2e", 0.9945, 0.25, 0.7335], ["F", "4f", 0.241, 0.5277, 0.6021], ["F", "4f", 0.3279, 0.0006, 0.032]], "relaxed_in": "r²SCAN", "starting_structure": "a guess, made by putting other elements into another crystal's structure, and relaxing or resizing it with learned potentials"}, "ground_state": {"method": "r²SCAN", "program": "dft", "energy_above_hull_meV_per_atom": 2, "magnetic_order": "none"}, "notes_on_the_results": {"notes": ["Without the coupling, neither edge is a threefold level that lies clear of the other bands, so no split-off energy is given."]}, "run_times": {"this_property": ["r²SCAN+SOC single point with band energies (18 atoms, 40 k-points, with a search for the band edges over many further k-points): 22 s on 16 vCPUs (Intel Xeon)."]}}